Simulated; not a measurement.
{"step": "SiClF3* → SiF3* + Cl*", "face": "PtSi(011)", "about": "Part of a network of reactions for the thermal atomic layer deposition of PtSi on itself. The slab was cut from the crystal at rev-vdW-DF2's lattice (a = 5.657, b = 3.626, c = 5.967 Å), and is 8.2 Å thick, with its lowest 50% of atoms held and Si outermost. In rev-vdW-DF2 it had the lowest surface energy of 37 endings of 9 low-index faces that aren't polar, each in its smallest cell, at chemical potentials midway between those of the film's equilibria with its two neighbouring solids. In rev-vdW-DF2's tests of this slab with Cl, CO and an adatom, a finer k-mesh than the energies' moved an energy of adsorption by up to 0.02 eV (1.4%), and more held layers by 0.11 eV (9.7%), where the percentages are of those energies' mean size.", "method": "Plane-wave PAW DFT in our DFT code. rev-vdW-DF2 made the structures and vibrations, from starts that learned potentials proposed, and r²SCAN+rVV10, optB88-vdW and RPBE are single points on those structures. optB88-vdW is close kin to rev-vdW-DF2, so their agreement shows little, and RPBE has no dispersion, so it binds large fragments too weakly. A star marks what is adsorbed. Each fragment is alone in its cell on a clean face, where a film that grows is crowded and rough. Energies are electronic, with no zero-point energy unless they say so. The slab is Pt48Si48, with its lowest 48 atoms held, in a cell of 1.58 nm² by 27.5 Å, with a dipole correction. Its k-mesh is 2×2 shifted for structures and 2×2 shifted for energies, which are extrapolated from a Gaussian smearing of 0.2 eV. Each energy had a search for lower electronic states. rev-vdW-DF2's also tested for a magnet, and the other methods have spin only where it found one. Wavenumbers are with the slab held still, so by the reduced mass the stretch of a bond to one of its atoms is too low, by up to about half where that atom is much the lighter. Reactants and products are each at their lowest found, and apart, from runs that aren't among those timed here. For a metal complex that any cycle doses, a whole silane, H2, O2, O3 and N2O, that is only among the forms in which it lands from the gas. Free molecules and solids were relaxed in rev-vdW-DF2 too, in cells and meshes of their own, and each method has one cutoff for them and the slab. Atoms count as bonded within 1.22 times the sum of their covalent radii plus 0.1 Å, and hollows of different stacking aren't told apart.", "search": "The learned potential PET-MAD began 18 scans and 40 guesses with the bonds half made, and refined the lowest, which it also tried at 24 other places. Another learned potential climbed from 32 copies of the lowest tops. DFT tried 4 of the lowest paths, and a lower one may exist. Moves between sites and conformers are taken to be faster than the step. One calculator jumped between all these structures, which is the likely cause of any warning on its trajectory's energy.", "known_errors": ["Against 15 barriers of small molecules on Ru, Rh, Ir and NiAl, derived from measurements (three are those of functionals that match molecular beams, one of them RPBE), the mean absolute error was 0.41 eV (46% of the mean size) in rev-vdW-DF2, 0.50 (55%) in r²SCAN+rVV10, 0.35 (39%) in optB88-vdW and 0.16 (18%) in RPBE. On average rev-vdW-DF2 put the 7 from the gas 0.56 eV (77%) too low, the 5 splittings on the surface 0.29 eV (31%) too low and the 3 recombinations 0.28 eV (22%) too high. In rev-vdW-DF2, 29 differences between them of over 0.2 eV (0.87 on average) were 58% off, and 86% had the right sign. So rev-vdW-DF2 missed our pass mark (0.2 eV and 25%, with differences under 50% off and 85% right in sign). RPBE met it. Trends between faces are barely tested. No measured case had a halogen, a precursor or a large ligand, or was on Mo or a silicide.", "A random 162 steps were searched again on PET-MAD alone, about three times as hard and from another seed. In rev-vdW-DF2 its top was over 0.1 eV lower (about 14% of a typical barrier) in 24, and that much higher in 11. Only 10 of the lower ones were converged saddles that lead to the products, and those were at most 0.5 eV lower.", "As a test of the program alone, VASP made r²SCAN+rVV10 single points on the same structures for 1099 steps of smaller fragments without spin. Its barriers differed from our DFT code's by a mean 0.004 eV (0.6% of their mean size), and by at most 0.03."], "outcome": "The top is a saddle that was converged on DFT's forces, with a negative curvature along its mode. DFT relaxations from its two sides gave the structures before and after it. Those could stop at 0.05 eV/Å, so either may be a shelf and no true minimum.", "top_above_the_reactants_eV": {"rev-vdW-DF2": 0.53, "r²SCAN+rVV10": 0.55, "optB88-vdW": 0.56, "RPBE": 0.79, "range": "0.26 eV, 43% of their mean size (0.03 eV without RPBE)"}, "top_above_the_free_molecule_eV": {"rev-vdW-DF2": 0.27, "r²SCAN+rVV10": 0.22, "optB88-vdW": 0.19, "RPBE": 0.93, "range": "0.74 eV, 184% of their mean size (0.08 eV without RPBE)", "signs": "agree"}, "reaction_energy_eV": {"rev-vdW-DF2": -1.3, "r²SCAN+rVV10": -1.51, "optB88-vdW": -1.26, "RPBE": -1.22, "range": "0.29 eV, 22% of their mean size (0.25 eV without RPBE)", "signs": "agree"}, "rates": {"about": "By transition-state theory, at kT/h over the highest in free energy of the top and the two sides, with no tunnelling, diffusion or count of equivalent paths. Where two fragments meet, a constant is per site, and is to be multiplied by both coverages. The adsorbate's atoms vibrate harmonically on a rigid slab, with imaginary modes and those under 50 cm⁻¹ raised to that, which understates the entropy of what is loosely bound.", "°C": [200, 300, 400], "forward": {"rev-vdW-DF2_zero_point_change_to_the_top_eV": -0.03, "rev-vdW-DF2_prefactor_over_the_top_at_300_°C_per_s": "8.1e+11", "log10_rate_constant_per_s": {"rev-vdW-DF2": [6.5, 7.5, 8.1], "r²SCAN+rVV10": [6.4, 7.4, 8.1], "optB88-vdW": [6.2, 7.2, 8.0], "RPBE": [3.8, 5.2, 6.2], "range": [2.7, 2.3, 1.9], "range_without_RPBE": [0.3, 0.3, 0.1]}}, "backward": {"rev-vdW-DF2_zero_point_change_to_the_top_eV": -0.01, "rev-vdW-DF2_prefactor_over_the_top_at_300_°C_per_s": "2.3e+12", "log10_rate_constant_per_s": {"rev-vdW-DF2": [-7.1, -3.7, -1.3], "r²SCAN+rVV10": [-9.4, -5.6, -2.9], "optB88-vdW": [-6.9, -3.5, -1.1], "RPBE": [-8.9, -5.2, -2.6], "range": [2.5, 2.1, 1.8], "range_without_RPBE": [2.5, 2.1, 1.8]}}, "from_the_gas": {"about": "Of an ideal gas that is trapped at every collision, and then either leaves or takes this step, on 15 sites a nm².", "collisions_per_site_and_s_at_10_Pa": [7400.0, 6700.0, 6200.0], "log10_chance_per_collision": {"rev-vdW-DF2": [-6.9, -6.2, -5.7], "r²SCAN+rVV10": [-6.4, -5.8, -5.4], "optB88-vdW": [-6.1, -5.6, -5.2], "RPBE": [-13.9, -12.0, -10.7], "range": [7.8, 6.4, 5.5], "range_without_RPBE": [0.8, 0.6, 0.5]}}}, "in_rev-vdW-DF2": {"apart": {"SiClF3*": "no bond to the slab", "Cl*": "Cl to 1 Si", "SiF3*": "Si to 1 Si"}, "along_the_path": {"before": {"eV_against_the_top_on_the_structures_mesh": -0.51, "parting_Si2–Cl5_Å": 2.01, "bonded": "no bond to the slab"}, "top": {"eV_against_the_top_on_the_structures_mesh": 0.0, "parting_Si2–Cl5_Å": 2.19, "bonded": "Si to 1 Si"}, "after": {"eV_against_the_top_on_the_structures_mesh": -1.82, "parting_Si2–Cl5_Å": 4.24, "bonded": "Si to 1 Si; Cl to 1 Si"}}, "at_the_top": {"bonds_to_the_slab_Å": {"Si2–Si(s)": [2.58]}, "own_bonds_Å": {"F1–Si2": 1.61, "Si2–F3": 1.61, "Si2–F4": 1.61, "Si2–Cl5": 2.19}, "bader_charge_e": -0.28, "bader_charges_e": {"F1": -0.84, "Si2": 2.92, "F3": -0.85, "F4": -0.86, "Cl5": -0.66}, "work_function_eV": {"clean": 5.07, "with_it": 5.78}, "largest_move_of_a_slab_atom_Å": 0.1, "wavenumbers_cm-1": "49i 17 36 42 73 111 182 192 273 297 360 428 743 822 880", "structure_Å": "F1 0.00 0.00 4.03; Si2 -0.28 0.52 2.53; F3 -1.70 1.24 2.81; F4 1.01 1.47 2.40; Cl5 -0.29 -1.55 1.82; Si(s) -0.75 1.09 0.06"}}, "notes": ["SiClF3* is taken as it lands from the gas, with no full bond from its Si to the slab. A form with one may be much lower, and may be the one in which it lands on another face.", "In RPBE the reactant lies above the free molecule at this structure, so that method's rates here mean little."], "run_times": ["a search for a fragment's poses with the learned potential PET-MAD (101 atoms): 455 s on 16 vCPUs (AMD EPYC).", "a search for a step's saddles with the learned potential PET-MAD (101 atoms): 3,142 s on 16 vCPUs (Intel Xeon).", "rev-vdW-DF2 search for a saddle and its ends in our DFT code, with the learned potential PET-MAD choosing the steps, 2 runs (101 atoms): 683 to 1,322 s each on 16 vCPUs (AMD EPYC).", "rev-vdW-DF2 relaxation of a slab in our DFT code (96 atoms): 43 s on 16 vCPUs (AMD EPYC).", "rev-vdW-DF2 single point on a slab in our DFT code, with a search for lower electronic states, 3 runs (96 to 101 atoms): 36 to 480 s each on 16 vCPUs (AMD EPYC, Intel Xeon).", "r²SCAN+rVV10 single point on a slab in our DFT code, with a search for lower electronic states, 2 runs (96 to 101 atoms): 139 to 197 s each on 16 vCPUs (AMD EPYC).", "optB88-vdW single point on a slab in our DFT code, with a search for lower electronic states, 2 runs (96 to 101 atoms): 39 to 57 s each on 16 vCPUs (AMD EPYC).", "RPBE single point on a slab in our DFT code, with a search for lower electronic states, 2 runs (96 to 101 atoms): 25 to 31 s each on 16 vCPUs (AMD EPYC).", "searches for saddles and their ends with a learned potential, and not DFT (101 atoms): 25 s on one shared H100.", "rev-vdW-DF2 force constants of an adsorbate by finite differences in our DFT code (101 atoms): 824 s on 16 vCPUs (AMD EPYC)."]}